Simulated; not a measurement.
{"formula": "BaMgGa2Al2", "space_group": "P-3m1", "property": "optical response and colour of a metal", "method": {"name": "r²SCAN", "program": "dft", "known_error": "In our tests on 21 metals, its reflectance near 633 nm missed the measured one by 4 percentage points in the median, but by 19 to 28 in copper, TiN and AuAl₂, and in an earlier test by 38 in VN."}, "notes": ["The spectrum is that of independent particles, without local fields or spin–orbit coupling. The free electrons' damping isn't calculated, but taken as 0.1 eV. The transitions between bands are smeared by 0.1 eV, and their lifetimes, which would smooth peaks and dips, are left out.", "A reflectance is a flat surface's at normal incidence, and the colour is that of its mirror reflection in daylight. They and ε are means over polarisations. The film is free-standing and has that mean ε, and the sunlight is AM1.5G. The sphere is far smaller than the wavelength, and a value for a range is a mean over photon energy.", "The lowest plasmon is taken as the first energy at which ε₁ rises through zero with an ε₂ under 2, or under 5 if that zero is sharp. The strongest peak of energy loss can lie far higher. Over 8 eV ε₁ often grazes zero, so the plasmon can be many eV wide, and another zero could have counted. Its energy hasn't been tested against measurement."], "values": {"unscreened_plasma_energy_of_free_electrons_eV": 5.54, "least_unscreened_plasma_energy_over_polarisations_eV": 3.35, "polarisation_of_plasmon_and_onset": "across c", "lowest_plasmon_eV": 11.64, "interband_onset_eV": null, "reflectance_percent": {"450 nm": 61, "550 nm": 60, "633 nm": 58, "650 nm": 58}, "permittivity_at_633_nm": {"ε1": -5.8, "ε2": 20}, "interband_ε2": {"0.5 eV": 59, "0.75 eV": 29, "1 eV": 18, "1.25 eV": 19, "1.5 eV": 24, "2 eV": 19, "3 eV": 11, "5 eV": 5.5}, "plasmonic_quality_−ε1/ε2_at_633_nm": 0.29, "colour_CIELAB": {"L*": 81, "a*": -1, "b*": -1, "C*": 2}, "sunlight_absorbed_by_an_opaque_piece_percent": 36, "daylight_through_a_10_nm_film_percent": 22, "width_of_hyperbolic_range_eV": 0.0, "absorption_of_a_small_sphere_in_water_um2_per_um3": {"400 to 700 nm": 13, "700 to 1350 nm": 5.5}, "mean_interband_ε2_from_800_to_2500_nm": 26}, "structure": {"cell": {"a": 4.55, "c": 7.759}, "sites": [["Ba", "1a", 0, 0, 0], ["Mg", "1b", 0, 0, 0.5], ["Ga", "2d", "1/3", "2/3", 0.3047], ["Al", "2d", "1/3", "2/3", 0.6742]], "relaxed_in": "r²SCAN", "starting_structure": "a calculated one from the Alexandria database"}, "ground_state": {"method": "r²SCAN", "program": "dft", "energy_above_hull_meV_per_atom": 67, "magnetic_order": "none"}, "notes_on_the_results": {"notes": ["The free electrons' plasma energy is 5.54 eV (6.4 across c and 3.3 along c). The plasmon is given for light polarised across c, where the crystal conducts best. With the transitions between bands, the lowest plasmon lies at 11.64 eV, where that polarisation's ε₁ rises through zero and ε₂, with the free electrons' part, is 0.21.", "Up to 8 eV, the mean ε₂ of the transitions between bands has local peaks of 25 at 1.6 eV and 15 at 3.7 eV. For light polarised across c, the ε₂ of the transitions between bands is already over 1 at 0.3 eV, the lowest energy that is looked at, so no onset is given. A clear window, in which it stays under 1 just above the plasmon, is looked for only where the plasmon lies under 5 eV.", "At 633 nm, by axis, ε is −11 + 24i across c and 5.4 + 12i along c. Depending on the polarisation, it reflects 67% across c and 40% along c, a contrast of 27 points.", "The absorption of a small sphere of it in water has no strong, clear peak between 0.5 and 5 eV, but rises to 85 μm² per μm³ by 5 eV. The sphere's plasmon needs ε₁ near −3.5 and a small ε₂.", "From 1.06 eV to 3.75 eV, ε₁ is negative for one polarisation and positive for another. But to count as hyperbolic it has to be larger in size than ε₂ in both, and no such range is 0.05 eV wide. Within that stretch it comes nearest at 2.52 eV, where ε is −13 + 16i across c and 6.8 + 13i along c."]}, "run_times": {"this_property": ["r²SCAN single point with independent-particle optics (6 atoms, 450 k-points, 72 bands, k·p interpolation between the k-points): 54 s on 4 vCPUs (AMD EPYC)."]}}